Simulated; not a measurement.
{"conductor": "MoP (WC type)", "space_group": "P-6m2 (187)", "shape": "a free-standing (11-20) film", "atoms_in_the_bare_cut's_repeat": "Mo11P11", "nominal_thickness_nm_at_r²SCAN's_lattice": 1.78, "series": ["The (11-20) films of MoP (WC type)", "Conductors' bare films of about 1.8 nm in thickness"], "about": "The ballistic conductance counts the channels that are open along the current, with the atoms at rest. It's the most that this perfect periodic structure could pass, with ideal contacts, and isn't a resistivity: a real line conducts far less once it's longer than a mean free path, and roughness can scatter its surface's states most.", "method": "Plane-wave PAW DFT in VASP, in r²SCAN, PBEsol, RPBE and PBEsol+SOC, at 450 eV, with the datasets P and Mo_pv, about 15 Å of vacuum and no dipole correction. The structure is r²SCAN's, and in PBEsol and RPBE it's scaled evenly to that method's own bulk volume, without being relaxed again. PBEsol+SOC adds spin–orbit coupling to PBEsol's converged potential, without further self-consistency. The self-consistent run, which gives the work function, has a Gaussian smearing of 0.06 eV, and k-points that span 60 Å or more. In its fixed potential we took the bands and their slopes at 135 k-points in r²SCAN. Our own script then continued each level linearly across its cell of that mesh, found the chemical potential at 300 K, and averaged the number of open channels over the electrons' energies. The bulk's values are calculated likewise, along the same direction. The nominal thickness is that of a layer that holds the conductor's atoms at the bulk's mean volume for an atom. The excess energy is at 0 K, over as much of the bulk crystal as its atoms make. 1 fΩ m² is 10⁻¹⁵ Ω m², and one quantum is 77.5 µS.", "structure_found_by": "It's a flat cut through the crystal. It keeps r²SCAN's bulk lattice along its plane, in the shortest repeat. PBEsol relaxed all its atoms, both as cut and from a shaken start with no symmetry. The shaken one ended no lower, to within 7 meV, so r²SCAN then relaxed the other. Longer repeats and other packings weren't searched, so it needn't be the lowest form, and a real film might reconstruct or break up. r²SCAN's relaxation has 0.1 eV of smearing, and k-points that span 40 Å or more. With those it also tried a start with parallel moments and one with mixed signs. The cell is 0.030 eV lower with moments, so it was relaxed again with them, and the other methods start from those. Each method's final run also started from larger moments, whose state is taken, with no further relaxation, if it's over 3 meV lower. Another magnetic order may be lower still.", "tests": "Our sums gave free electrons' exact conductance within 1% in one, two and three dimensions, but they can miscount at a node or a small gap, usually upwards, unless the mesh there is very fine. Several metals' bulk conductances are within about 1% of those that a second code, our DFT code, gave by another method, and CoSi's and CuAl2's within 3%. A finer mesh moved most tested bulks' by at most about 1%. In seven films, of Cu, Ru, Mo, NiAl, MoP, CoSi and NbAs, a cutoff of 600 eV, 5 Å more vacuum, denser k-points or a finer mesh for the bands moved r²SCAN's conductance by at most 1.1%, its excess energy by 0.4% and its work function by 0.03 eV (0.7%). ", "lab_check": "The conductance hasn't been checked against measurements. The work functions missed our check, on 24 clean faces of ten elements, in films of 1.5 nm or more, against Derry, Kern and Worth's recommended values (as arXiv:1902.07811 quotes them). On average r²SCAN's were 0.28 eV (5.9%) off, PBEsol's 0.20 eV (4.2%) and RPBE's 0.41 eV (8.7%), mostly too low, where our mark was 5%. Their changes between faces were 38 to 43% off, against a mark of 35%, though about 89% had the right sign.", "doubts": ["Some of these results are doubtful; see the notes after them."], "results": {"r²SCAN": {"ballistic_conductance_along": {"[0001]": {"in_quanta_of_2e2_over_h_per_nm_of_width": 11.3, "per_area_of_the_cross_section_per_fOhm_m2": 0.493, "the_bulk's_per_fOhm_m2": 0.734, "over_the_bulk's": 0.672, "quanta_with_the_chemical_potential_shifted_by_eV": {"-0.2": 10.9, "-0.1": 10.5, "+0.1": 12.5, "+0.2": 12.9}, "percent_in_the_up_spin": 57, "conductivity_over_the_bulk's_if_all_states_had_one_lifetime": 0.412}, "[1-100]": {"in_quanta_of_2e2_over_h_per_nm_of_width": 8.54, "per_area_of_the_cross_section_per_fOhm_m2": 0.372, "the_bulk's_per_fOhm_m2": 0.593, "over_the_bulk's": 0.627, "quanta_with_the_chemical_potential_shifted_by_eV": {"-0.2": 7.78, "-0.1": 8.02, "+0.1": 8.44, "+0.2": 8.15}, "percent_in_the_up_spin": 50, "conductivity_over_the_bulk's_if_all_states_had_one_lifetime": 0.422}}, "density_of_states_at_the_chemical_potential_per_eV_and_atom_of_the_conductor": 0.456, "the_bulk's_density_of_states": 0.369, "work_function_eV": 4.48, "excess_energy_eV_per_atom": 0.26, "excess_energy_per_nominal_surface_J_m2": 2.57, "moments_in_the_atoms'_spheres_muB": {"least": -0.03, "most": 1.38, "sum": 3.12}}, "PBEsol": {"lengths_scaled_by": 0.993, "ballistic_conductance_along": {"[0001]": {"in_quanta_of_2e2_over_h_per_nm_of_width": 12.1, "per_area_of_the_cross_section_per_fOhm_m2": 0.531, "the_bulk's_per_fOhm_m2": 0.758, "over_the_bulk's": 0.701, "quanta_with_the_chemical_potential_shifted_by_eV": {"-0.2": 11.5, "-0.1": 11.1, "+0.1": 13.7, "+0.2": 13.7}, "conductivity_over_the_bulk's_if_all_states_had_one_lifetime": 0.306}, "[1-100]": {"in_quanta_of_2e2_over_h_per_nm_of_width": 8.51, "per_area_of_the_cross_section_per_fOhm_m2": 0.373, "the_bulk's_per_fOhm_m2": 0.62, "over_the_bulk's": 0.602, "quanta_with_the_chemical_potential_shifted_by_eV": {"-0.2": 8.09, "-0.1": 8.56, "+0.1": 8.42, "+0.2": 7.16}, "conductivity_over_the_bulk's_if_all_states_had_one_lifetime": 0.269}}, "density_of_states_at_the_chemical_potential_per_eV_and_atom_of_the_conductor": 0.793, "the_bulk's_density_of_states": 0.384, "work_function_eV": 4.63, "excess_energy_eV_per_atom": 0.276, "excess_energy_per_nominal_surface_J_m2": 2.76, "moments_in_the_atoms'_spheres_muB": "none"}, "RPBE": {"lengths_scaled_by": 1.0061, "ballistic_conductance_along": {"[0001]": {"in_quanta_of_2e2_over_h_per_nm_of_width": 11.6, "per_area_of_the_cross_section_per_fOhm_m2": 0.501, "the_bulk's_per_fOhm_m2": 0.737, "over_the_bulk's": 0.68, "quanta_with_the_chemical_potential_shifted_by_eV": {"-0.2": 11.5, "-0.1": 11.0, "+0.1": 13.4, "+0.2": 13.4}, "conductivity_over_the_bulk's_if_all_states_had_one_lifetime": 0.317}, "[1-100]": {"in_quanta_of_2e2_over_h_per_nm_of_width": 8.27, "per_area_of_the_cross_section_per_fOhm_m2": 0.358, "the_bulk's_per_fOhm_m2": 0.597, "over_the_bulk's": 0.599, "quanta_with_the_chemical_potential_shifted_by_eV": {"-0.2": 7.94, "-0.1": 8.47, "+0.1": 7.96, "+0.2": 6.68}, "conductivity_over_the_bulk's_if_all_states_had_one_lifetime": 0.264}}, "density_of_states_at_the_chemical_potential_per_eV_and_atom_of_the_conductor": 0.76, "the_bulk's_density_of_states": 0.408, "work_function_eV": 4.44, "excess_energy_eV_per_atom": 0.227, "excess_energy_per_nominal_surface_J_m2": 2.21, "moments_in_the_atoms'_spheres_muB": "none"}, "PBEsol+SOC": {"lengths_scaled_by": 0.993, "ballistic_conductance_along": {"[0001]": {"in_quanta_of_2e2_over_h_per_nm_of_width": 11.4, "per_area_of_the_cross_section_per_fOhm_m2": 0.5, "the_bulk's_per_fOhm_m2": 0.757, "over_the_bulk's": 0.66, "quanta_with_the_chemical_potential_shifted_by_eV": {"-0.2": 11.2, "-0.1": 10.7, "+0.1": 13.0, "+0.2": 13.2}, "conductivity_over_the_bulk's_if_all_states_had_one_lifetime": 0.283}, "[1-100]": {"in_quanta_of_2e2_over_h_per_nm_of_width": 8.24, "per_area_of_the_cross_section_per_fOhm_m2": 0.361, "the_bulk's_per_fOhm_m2": 0.619, "over_the_bulk's": 0.583, "quanta_with_the_chemical_potential_shifted_by_eV": {"-0.2": 7.78, "-0.1": 8.26, "+0.1": 8.34, "+0.2": 7.04}, "conductivity_over_the_bulk's_if_all_states_had_one_lifetime": 0.246}}, "density_of_states_at_the_chemical_potential_per_eV_and_atom_of_the_conductor": 0.786, "the_bulk's_density_of_states": 0.385}}, "agreement_on_the_conductance_per_area": {"[0001]": {"range_across_methods_as_percent_of_their_mean": 8, "it_is": "below the bulk's in every method"}, "[1-100]": {"range_across_methods_as_percent_of_their_mean": 4, "it_is": "below the bulk's in every method"}}, "inside_the_film": {"about": "In r²SCAN. The shares of the conductance along [0001] weigh each state by its projections on the atoms' spheres, which favour d orbitals.", "layers": 11, "spacings_of_the_top_layers_in_the_bulk_and_here_A": [[1.618, 1.573], [1.618, 1.61], [1.618, 1.619]], "percent_of_the_conductance_by_layer_from_the_top": [["MoP", 12.0], ["MoP", 8.8], ["MoP", 7.5], ["MoP", 9.4], ["MoP", 8.7], ["MoP", 7.2], ["MoP", 8.7], ["MoP", 9.4], ["MoP", 7.5], ["MoP", 8.8], ["MoP", 12.0]]}, "structure_in_r²SCAN": {"repeat_A": [[3.1801, 0.0, 0.0], [0.0, 5.6048, 0.0]], "currents'_directions": {"[0001]": [1.0, 0.0, 0.0], "[1-100]": [0.0, 1.0, 0.0]}, "atoms_A": [["P", 1.59, 1.963, 7.375], ["Mo", 0.0, 0.154, 7.747], ["P", 1.59, 4.62, 9.129], ["Mo", 0.0, 2.775, 9.139], ["P", 1.59, 1.835, 10.742], ["Mo", 0.0, -0.034, 10.746], ["P", 1.59, 4.654, 12.368], ["Mo", 0.0, 2.782, 12.358], ["P", 1.59, 1.849, 13.978], ["Mo", 0.0, -0.021, 13.994], ["P", 1.59, 4.642, 15.6], ["Mo", 0.0, 2.777, 15.6], ["P", 1.59, 1.849, 17.222], ["Mo", 0.0, -0.021, 17.206], ["P", 1.59, 4.654, 18.832], ["Mo", 0.0, 2.782, 18.842], ["P", 1.59, 1.835, 20.458], ["Mo", 0.0, -0.034, 20.454], ["P", 1.59, 4.62, 22.071], ["Mo", 0.0, 2.775, 22.061], ["P", 1.59, 1.963, 23.825], ["Mo", 0.0, 0.154, 23.453]], "their_moments_muB": [0.02, 1.36, -0.03, 0.1, 0.0, 0.04, 0.0, 0.03, 0.0, 0.02, 0.0, 0.0, 0.0, 0.02, 0.0, 0.03, 0.0, 0.04, -0.03, 0.1, 0.02, 1.36]}, "notes_on_the_results": {"doubts": ["It has moments in r²SCAN, unlike the bulk in these runs. r²SCAN tends to overestimate a metal's moments, so they may be too large or spurious.", "The methods differ by over half on the largest moment, which is part of their spread."]}, "run_times": ["r²SCAN relaxation of a bulk crystal, in VASP, 2 runs (2 atoms): 23 to 80 s each on 16 vCPUs (AMD EPYC).", "r²SCAN bands of a bulk crystal, in VASP (2 atoms): 307 s on 16 vCPUs (AMD EPYC).", "PBEsol relaxation of a bulk crystal, in VASP, 2 runs (2 atoms): 12 to 25 s each on 16 vCPUs (AMD EPYC).", "PBEsol bands of a bulk crystal, in VASP (2 atoms): 85 s on 16 vCPUs (Intel Xeon).", "RPBE relaxation of a bulk crystal, in VASP, 2 runs (2 atoms): 9 to 28 s each on 16 vCPUs (AMD EPYC).", "RPBE bands of a bulk crystal, in VASP (2 atoms): 112 s on 16 vCPUs (AMD EPYC).", "PBEsol bands with spin–orbit coupling of a bulk crystal, in VASP (2 atoms): 344 s on 16 vCPUs (AMD EPYC).", "PBEsol relaxation of a film, in VASP, 2 runs (22 atoms): 803 to 1,497 s each on 32 vCPUs (Intel Xeon).", "r²SCAN relaxation of a film, in VASP, 2 runs (22 atoms): 1,705 to 4,209 s each on 32 vCPUs (AMD EPYC, Intel Xeon).", "r²SCAN single point of a film, in VASP, 3 runs (22 atoms): 1,031 to 1,522 s each on 32 vCPUs (AMD EPYC, Intel Xeon).", "r²SCAN bands of a film, in VASP (22 atoms): 12,536 s on 32 vCPUs (AMD EPYC).", "r²SCAN single point of a bulk crystal, in VASP (2 atoms): 235 s on 16 vCPUs (AMD EPYC).", "PBEsol bands of a film, in VASP (22 atoms): 5,592 s on 16 vCPUs (AMD EPYC).", "PBEsol single point of a film, in VASP (22 atoms): 974 s on 16 vCPUs (Intel Xeon).", "PBEsol single point of a bulk crystal, in VASP (2 atoms): 44 s on 16 vCPUs (Intel Xeon).", "RPBE bands of a film, in VASP (22 atoms): 3,875 s on 32 vCPUs (AMD EPYC).", "RPBE single point of a film, in VASP (22 atoms): 878 s on 32 vCPUs (AMD EPYC).", "RPBE single point of a bulk crystal, in VASP (2 atoms): 84 s on 16 vCPUs (Intel Xeon).", "PBEsol bands with spin–orbit coupling of a film, in VASP (22 atoms): 8,650 s on 16 vCPUs (AMD EPYC)."]}